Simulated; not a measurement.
{"formula": "SO2Cl2", "space_group": "Fdd2", "property": "phonon spectrum", "method": {"name": "harmonic phonons by finite displacements in r²SCAN+rVV10", "program": "Our DFT code for the forces and phonopy 4.13 for the interpolation, with our own scripts for the force constants and sums", "known_error": "In our tests of r²SCAN, 11 of 136 crystals with a measured structure had an imaginary mode, and in 7 crystals whose lowest mode was at 20i to 73i cm⁻¹, VASP's lay within 9 cm⁻¹ of it."}, "notes": ["The force constants are from frozen waves at 5 distinct wavevectors, on a superlattice that is at least 11 Å across.", "The LO–TO splitting is from Born charges and ε∞ found by perturbation theory in our DFT code with r²SCAN.", "The optical frequencies at Γ are without the shift of the longitudinal modes.", "The zone's boundary is listed only where a wave doubles the cell.", "The low modes, which move whole molecules or free atoms against one another, weren't tested against measurement.", "The dispersion's lines are in the reciprocal axes of the conventional cell, and run from Γ up to the wave that doubles the primitive cell. A point with * is interpolated, which is least sure for the lowest branches, and can make a real mode imaginary. At ζ = 0 the longitudinal modes have their shift for that direction.", "A negative frequency is an imaginary one.", "Wavevectors q are in the reciprocal axes of the conventional cell. After ≡ comes the shortest equivalent one.", "The remaining notes are on the crystal's structure and ground state.", "In a crystal of molecules, the gap in r²SCAN+rVV10 was typically 35 to 45% narrower than by G₀W₀ in our tests."], "caution": "Some of these results are doubtful; see the notes after them.", "structure": {"cell": {"a": 9.99, "b": 14.542, "c": 5.701}, "sites": [["S", "8a", 0, 0, 0], ["Cl", "16b", 0.1077, 0.206, 0.4736], ["O", "16b", 0.0512, 0.0781, 0.8792]], "relaxed_in": "r²SCAN+rVV10", "starting_structure": "a calculated one from the Materials Project"}, "values": {"has_imaginary_modes": true, "most_imaginary_frequency_cm-1": -32, "most_imaginary_at": "Γ", "highest_frequency_cm-1": 1427, "optical_frequencies_at_gamma_cm-1": [-32, 40, 43, 57, 58, 67, 75, 82, 84, 206, 214, 276, 286, 361, 365, 388, 390, 400, 404, 540, 546, 548, 549, 1177, 1179, 1402, 1421], "highest_longitudinal_frequency_at_gamma_cm-1": 1427, "frequencies_at_zone_boundary_cm-1": {"q = (1/2, 1/2, 1/2)": [4, 31, 34, 36, 42, 46, 60, 62, 66, 71, 77, 81, 210, 211, 280, 286, 362, 363, 386, 386, 400, 402, 547, 552, 563, 579, 1182, 1194, 1407, 1417], "q = (0, 0, 1) ≡ (1, 1, 0)": [20, 20, 40, 40, 57, 57, 60, 60, 66, 66, 83, 83, 210, 210, 284, 284, 360, 360, 383, 383, 400, 400, 553, 553, 589, 589, 1186, 1186, 1412, 1412], "q = (1, 0, 0)": [24, 24, 40, 40, 54, 54, 61, 61, 73, 73, 76, 76, 210, 210, 284, 284, 361, 361, 383, 383, 400, 400, 552, 552, 598, 598, 1186, 1186, 1411, 1411], "q = (0, 1, 0)": [27, 27, 38, 38, 42, 42, 53, 53, 60, 60, 79, 79, 210, 210, 281, 281, 364, 364, 388, 388, 402, 402, 544, 544, 556, 556, 1178, 1178, 1422, 1422]}, "dispersion_cm-1": {"(ζ, 0, 0)": {"ζ = 0": [-30, 0, 0, 0, 40, 44, 57, 58, 67, 75, 82, 84, 206, 214, 276, 286, 361, 365, 388, 389, 400, 404, 540, 546, 548, 619, 1177, 1179, 1402, 1427], "ζ = 1/2*": [-22, 12, 15, 38, 40, 51, 53, 60, 67, 79, 80, 84, 208, 213, 279, 286, 361, 363, 385, 386, 399, 403, 543, 552, 567, 615, 1181, 1183, 1404, 1421], "ζ = 1": [24, 24, 40, 40, 54, 54, 61, 61, 73, 73, 76, 76, 210, 210, 284, 284, 361, 361, 383, 383, 400, 400, 552, 552, 598, 598, 1186, 1186, 1411, 1411]}, "(0, ζ, 0)": {"ζ = 0": [-32, 0, 0, 0, 43, 43, 57, 58, 67, 77, 82, 84, 206, 214, 276, 286, 362, 365, 388, 390, 400, 404, 540, 548, 549, 563, 1177, 1179, 1421, 1424], "ζ = 1/2*": [-20, 21, 24, 28, 41, 42, 53, 57, 63, 75, 77, 83, 207, 213, 277, 285, 362, 365, 388, 389, 401, 403, 541, 547, 551, 561, 1178, 1179, 1422, 1423], "ζ = 1": [27, 27, 38, 38, 42, 42, 53, 53, 60, 60, 79, 79, 210, 210, 281, 281, 364, 364, 388, 388, 402, 402, 544, 544, 556, 556, 1178, 1178, 1422, 1422]}, "(0, 0, ζ)": {"ζ = 0": [-32, 0, 0, 0, 40, 43, 57, 58, 67, 75, 82, 84, 206, 214, 276, 286, 361, 365, 388, 389, 400, 404, 540, 546, 549, 574, 1177, 1203, 1402, 1421], "ζ = 1/2*": [-20, 30, 31, 36, 45, 56, 60, 62, 71, 71, 72, 73, 210, 211, 280, 287, 361, 362, 384, 386, 399, 402, 547, 560, 562, 569, 1180, 1199, 1404, 1418], "ζ = 1": [20, 20, 40, 40, 57, 57, 60, 60, 66, 66, 83, 83, 210, 210, 284, 284, 360, 360, 383, 383, 400, 400, 553, 553, 589, 589, 1186, 1186, 1412, 1412]}}, "density_of_states": {"bin_width_cm-1": 100, "percent_of_modes": [38, 0, 13, 15, 5, 13, 0, 0, 0, 0, 0, 7, 0, 0, 7], "percent_imaginary": 1.8}, "mean_frequency_cm-1": null, "zero_point_energy_meV_per_atom": null, "vibrational_entropy_J_per_K_mol_atoms": null, "isochoric_heat_capacity_J_per_K_mol_atoms": null}, "ground_state": {"method": "r²SCAN+rVV10", "program": "our DFT code", "energy_above_hull_meV_per_atom": 0, "magnetic_order": "none"}, "notes_on_the_results": {"notes": ["There are imaginary modes at 1 of the 5 wavevectors that were calculated. The lowest calculated mode is 32i cm⁻¹ at Γ. It has 66% of its kinetic energy on O, 22% on Cl and 12% on S. O moves furthest. So the crystal would distort at 0 K, unless zero-point motion prevents it. Heat can make such a structure stable, which harmonic phonons can't show.", "The sums over the modes don't count as values, since they need every mode to be real. With every imaginary mode, which is 1.8% of all, taken as a real one of the same size, the sums over the zone give a mean frequency of 378 cm⁻¹, a zero-point energy of 70.3 meV per atom, and at 298 K an entropy of 31.6 and a heat capacity of 18.8 J/(K·mol of atoms). The lowest gap in the spectrum runs from 85 to 206 cm⁻¹."]}, "run_times": {"this_property": ["Our DFT code, r²SCAN+rVV10 single point, 17 runs (10 atoms, 4×4×4 k-mesh): 13 to 28 s each on 4 vCPUs (Intel Xeon), summing to 5.5 min.", "Our DFT code, r²SCAN+rVV10 single point, 55 runs (20 atoms, 32 k-points): 6 to 35 s each on 16 vCPUs, summing to 11 min.", "Our DFT code, r²SCAN DFPT permittivity and Born charges with their ground state (10 atoms, 48 k-points, further k-points of its own for the field's response): 11 s on 16 vCPUs (Intel Xeon).", "phonopy, phonon spectrum and thermal properties from given force constants (10 atoms): 3 s on 4 vCPUs (AMD EPYC).", "phonopy, phonon density of states from given force constants (10 atoms): 2 s on 4 vCPUs (AMD EPYC).", "phonopy, phonon dispersion from given force constants (10 atoms): 1 s on 4 vCPUs (AMD EPYC).", "Together these used 3.2 vCPU-hours."]}}